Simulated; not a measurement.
{"formula": "CuBSeS", "space_group": "I2_12_12_1", "property": "surface energy and band edges", "of": {"face": "(1 1 0)", "terminations": ["Se, with CuB at 0.15 Å beneath it as cut", "S, with CuB at 0.21 Å beneath it as cut"]}, "method": {"name": "r²SCAN on a slab, with HSE06 for the band edges that are marked so", "program": "dft", "known_error": "In our tests on ten faces, ionisation energies were on average 0.4 eV off in HSE06 and 0.8 in r²SCAN, and up to 1.1 and 1.7 too low (MgO), and seven faces' affinities 0.3 and 0.4 eV off on average, and up to 0.9 and 1.2; the surface energy is untested."}, "notes": ["The band edges are the crystal's own, and leave out the face's states in the gap, which either side may hold.", "The cut breaks 2.9 B–S (1.95 Å), 2.9 B–Se (2.09 Å), 2.9 Cu–S (2.29 Å) and 2.9 Cu–Se (2.37 Å) bonds per nm², for the two new faces together.", "The slab's two sides differ, so its energy and stress are their means, and any pair of numbers is in the order of the terminations.", "The slab is bare and stoichiometric. A learned potential (PET-OMat) chose its cut and starting positions, from which r²SCAN relaxed it, with its middle held. A reconstruction may have been missed.", "The remaining notes are on the crystal's structure and ground state.", "r²SCAN puts Cu's and Ag's filled d levels too high, so such a compound's gap is typically 0.6 to 1.1 eV too narrow, and can close."], "values": {"mean_surface_energy_J_per_m2": 0.31, "ionisation_energy_eV": [5.12, 5.19], "electron_affinity_eV": [3.29, 3.36], "ionisation_energy_hse06_eV": [5.68, 5.73], "electron_affinity_hse06_eV": [3.1, 3.14], "empty_surface_states_below_conduction_bottom_eV": 0.51, "mean_tensile_surface_stress_averaged_over_directions_N_per_m": 1.5, "outer_atoms_move_out_from_slab_middle_A": [{"Se": 0.42}, {"S": 0.27}]}, "structure": {"cell": {"a": 5.032, "b": 5.237, "c": 9.355}, "sites": [["Cu", "4c", 0, 0.25, 0.1079], ["B", "4c", 0, 0.25, 0.6181], ["Se", "4a", 0.2905, 0, 0.25], ["S", "4b", 0.25, 0.5593, 0]], "relaxed_in": "r²SCAN", "starting_structure": "a calculated one from the Open Quantum Materials Database", "slab": {"atoms": 40, "thickness_A": 18.1, "surface_cell": {"a": 5.92, "b": 5.92, "gamma": 104.3}}}, "ground_state": {"method": "r²SCAN", "program": "dft", "energy_above_hull_meV_per_atom": 37, "magnetic_order": "none"}, "run_times": {"this_property": ["The learned potential PET-OMat, first guess at the structure, which DFT may not use (8 atoms): 8 s on 4 vCPUs (AMD EPYC).", "The learned potential PET-OMat, screening and relaxations of candidate slabs, 3 runs (at most 128 atoms): from 83 s (1 face) to 5.2 min (14 faces) on 16 vCPUs (AMD EPYC), summing to 8.3 min.", "r²SCAN single point, 8 runs (cell with vacuum): from 10 s (24 atoms, 16 k-points) to 45 s (72 atoms, 12 k-points) on 16 vCPUs (AMD EPYC), summing to 3.0 min.", "r²SCAN single point, 6 runs: from 9 s (8 atoms, 112 k-points) to 33 s (24 atoms, 16 k-points, cell with vacuum) on 4 vCPUs (AMD EPYC), summing to 1.9 min.", "r²SCAN relaxation in a fixed cell, 6 runs (cell with vacuum): from 14 s (24 atoms, 9 k-points, 6 steps) to 68 s (72 atoms, 10 k-points, 5 steps) on 16 vCPUs (AMD EPYC), summing to 3.2 min.", "r²SCAN single point with band energies, 3 runs (cell with vacuum): from 60 s (40 atoms, 16 k-points, bands at 38 k-points) to 1.7 min (72 atoms, 12 k-points, bands at 18 k-points) on 16 vCPUs (AMD EPYC), summing to 3.7 min.", "r²SCAN single point with band energies, 2 runs (8 atoms, bands at 1 k-point): 7 s (75 k-points) and 7 s (4×4×4 k-mesh) on 4 vCPUs (AMD EPYC).", "HSE06 single point with band energies (8 atoms, 75 k-points, bands at 5 k-points): 14 s on 16 vCPUs (AMD EPYC).", "HSE06 single point, 3 runs (cell with vacuum): from 47 s (24 atoms, 9 k-points) to 3.5 min (48 atoms, 8 k-points) on 16 vCPUs (AMD EPYC), summing to 5.1 min.", "Together these used 6.5 vCPU-hours.", "These runs were for 3 cuts of its faces together."]}}